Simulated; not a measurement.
{"formula": "In2Ge2O7", "space_group": "C2/m", "property": "quasiparticle band gap", "method": {"name": "G₀W₀ from r²SCAN, without phonons or spin–orbit coupling, but for the values that name the coupling", "program": "dft", "known_error": "In our tests on 25 oxides such as SnO₂, CaO and LaAlO₃, G₀W₀ from r²SCAN missed 12 measured band gaps by 0.4 eV on average, either way, and lay 0.3 above 13 edges of absorption."}, "notes": ["For the gap with spin–orbit coupling, each band edge is moved as the coupling moves it in r²SCAN.", "Excitons absorb light below this gap: by some tens of meV in a covalent semiconductor, by up to several tenths of an eV in an oxide, and by 1 to 4 eV where molecular ions or separate groups, such as NO₂⁻ or VO₄³⁻, hold them.", "The DFT code gives the quasiparticle levels, and our own scripts extrapolate them in plane waves and k-points and interpolate them onto a denser mesh of k-points."], "caution": "Some of these results are doubtful; see the notes after them.", "structure": {"cell": {"a": 6.7, "b": 8.825, "c": 4.944, "beta": 102.47}, "sites": [["In", "4g", 0, 0.3072, 0], ["Ge", "4i", 0.2338, 0, 0.407], ["O", "2c", 0, 0, 0.5], ["O", "4i", 0.4087, 0, 0.7269], ["O", "8j", 0.2399, 0.1654, 0.2116]], "relaxed_in": "r²SCAN", "starting_structure": "a measured one from the Crystallography Open Database"}, "values": {"band_gap_eV": 4.53, "gap_type": "direct, or nearly so", "valence_top_at": "Γ", "conduction_bottom_at": "Γ", "least_direct_gap_eV": 4.53, "numerical_error_eV": 0.08, "quasiparticle_weight_at_valence_top": 0.77, "quasiparticle_weight_at_conduction_bottom": 0.84, "gap_between_the_same_states_in_r²SCAN_eV": 2.75, "gap_between_the_same_states_with_bare_exchange_eV": 12.3, "band_gap_with_spin_orbit_eV": 4.53, "least_direct_gap_with_spin_orbit_eV": 4.53}, "measured": ["Measured: band gap 4.43 eV."], "ground_state": {"method": "r²SCAN", "program": "dft", "energy_above_hull_meV_per_atom": 0, "band_gap_eV": 2.75, "magnetic_order": "none"}, "notes_on_the_results": {"notes": ["Other k-points, in another valley or along a flat band, lie so near an edge in energy that whether the gap is direct is too close to tell.", "On 36 k-points, with the screening and the empty bands cut off at 100 eV, G₀W₀'s gap is an unconverged 4.07 eV. Extrapolating the mesh, from 24 and 36 points, changes that by 0.00 eV. Extrapolating the basis, by runs with harder PAW files and cutoffs of up to 260 eV on a coarser mesh, and by a remainder that is fitted to higher cutoffs in small cells, changes it by +0.46 eV. The numerical error is about ±0.08 eV, mostly from the basis.", "Spin–orbit coupling changes r²SCAN's gap by under 0.02 eV."]}, "run_times": {"this_property": ["G₀W₀@r²SCAN quasiparticle energies with their ground state, 5 runs (11 atoms): from 40 s (2×2×2 k-mesh, 372 bands, 100 eV screening cutoff) to 3.9 min (36 k-points, 372 bands, 100 eV screening cutoff) on 4 vCPUs (AMD EPYC), summing to 11 min.", "G₀W₀@r²SCAN quasiparticle energies with their ground state (11 atoms, 2×2×2 k-mesh, 1,415 bands, 260 eV screening cutoff): 10 min on 16 vCPUs (AMD EPYC).", "r²SCAN single point with band energies (11 atoms, 75 k-points, bands at 17 k-points): 6 s on 4 vCPUs (AMD EPYC).", "r²SCAN+SOC single point with band energies (11 atoms, 75 k-points, with a search for the band edges): 53 s on 16 vCPUs (AMD EPYC).", "Together these used 3.8 vCPU-hours."]}}